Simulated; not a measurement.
{"formula": "LaCo3Cu2", "space_group": "P6/mmm", "property": "electric field gradients and quadrupole couplings", "method": {"name": "r²SCAN", "program": "dft", "known_error": "In our tests on 74 crystals, none a known magnet or with a U, 83 quadrupole couplings lay typically 10% from the measured ones, but small ones can be far off, and in four salts with nearly degenerate d orbitals Fe's Mössbauer splittings were mostly 1.6 to 3 times too large."}, "notes": ["The gradients are for atoms at rest. Vzz is the tensor's principal value of largest size. A coupling is the size of eQVzz/h, for the isotope's tabulated quadrupole moment Q (Stone, IAEA, INDC(NDS)-0833, 2021).", "The gradients are those of the magnetic state, whose order, uneven filling of the orbitals or slight distortion can give a site a gradient or an asymmetry that the structure's symmetry forbids. Where it makes a site's atoms differ, the largest is given. An NQR line leaves out the hyperfine field of that order, which would split it.", "The remaining notes are on the crystal's structure and ground state.", "r²SCAN puts the magnetic metals Cr, Fe and Co too low in energy beside many of their compounds, so one that has been made can seem unstable, most of all where that element is among its competing phases.", "r²SCAN can give a metal moments that are too large, or that the real one lacks, and can choose the wrong order."], "caution": "Some of these results are doubtful; see the notes after them.", "structure": {"cell": {"a": 5.004, "c": 4.129}, "sites": [["La", "1a", 0, 0, 0], ["Co", "3g", 0.5, 0, 0.5], ["Cu", "2c", "1/3", "2/3", 0]], "relaxed_in": "r²SCAN", "starting_structure": "a calculated one from the Alexandria database"}, "values": {"sites": {"La": {"Vzz_1e21_V_per_m2": 3.24, "asymmetry": 0.0, "isotope": "139La", "quadrupole_coupling_size_MHz": 16.1, "highest_NQR_line_MHz": 3.46}, "Co": {"Vzz_1e21_V_per_m2": 4.56, "asymmetry": 0.37, "isotope": "59Co", "quadrupole_coupling_size_MHz": 46.3, "highest_NQR_line_MHz": 9.79}, "Cu": {"Vzz_1e21_V_per_m2": -6.49, "asymmetry": 0.0, "Vzz_axis": "along c", "isotope": "63Cu", "quadrupole_coupling_size_MHz": 34.5, "highest_NQR_line_MHz": 17.3}}}, "ground_state": {"method": "r²SCAN", "program": "dft", "energy_above_hull_meV_per_atom": 58, "magnetic_order": "antiferromagnetic"}, "notes_on_the_results": {"notes": ["By Löwdin's projections, Cu's d orbitals hold 9.70 electrons, and dxy + dx²−y² − (dxz + dyz)/2 − dz² is +0.03, with z along the axis of Vzz. These counts move charge from anions to cations, so they compare only between sites with like neighbours, and to about 0.03 electron. A positive imbalance makes Vzz more positive, but uneven p orbitals, which aren't counted, often outweigh it.", "At La and Co, a coarser mesh of k-points may change the gradient by up to a quarter, or by 0.04 × 10²¹ V/m² where it is small."]}, "run_times": {"this_property": ["r²SCAN single point with electric field gradients, 2 runs (12 atoms, spin-polarised): 17 s (600 k-points) and 26 s (1,352 k-points) on 16 vCPUs (AMD EPYC).", "r²SCAN single point (12 atoms, 600 k-points, spin-polarised): 22 s on 16 vCPUs (AMD EPYC).", "Together these used 17 vCPU-minutes."]}}